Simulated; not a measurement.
{"formula": "V5Ge3", "space_group": "I4/mcm", "property": "Bader charges", "method": {"name": "r²SCAN, with Bader's analysis of the density", "program": "our DFT code", "known_error": "In our tests on over 100 crystals, our DFT code's and VASP's mean charges of an element differed by 0.01 e in the median, and by about 0.3 e at most, in perchlorates, where our DFT code's match a calculation with all the electrons."}, "notes": ["Sites are numbered by element in the order of the structure's list, and are given only where an element's atoms differ by 0.05 e or more.", "A Bader charge is not an oxidation state: in a salt it's usually smaller, and in an alloy it also counts how the atoms share the space.", "Our own script averages the atoms' charges, and gives any maximum of the density on a bond between two like atoms of a non-metal or metalloid to those atoms.", "Electrons between the atoms, as in an electride, count as an atom's unless the density has a maximum there.", "The remaining notes are on the crystal's structure and ground state.", "r²SCAN can give a metal moments that are too large, or that the real one lacks, and can choose the wrong order."], "caution": "The crystal's structure or ground state is in some doubt; see the notes after the results.", "structure": {"cell": {"a": 9.584, "c": 4.823}, "sites": [["V", "4b", 0, 0.5, 0.25], ["V", "16k", 0.0762, 0.228, 0], ["Ge", "4a", 0, 0, 0.25], ["Ge", "8h", 0.165, 0.665, 0]], "relaxed_in": "r²SCAN", "starting_structure": "a calculated one from the Materials Project"}, "values": {"mean_charges_e": {"V": 0.75, "Ge": -1.25}, "charges_of_unlike_sites_e": {"V1": 0.66, "V2": 0.77, "Ge1": -1.1, "Ge2": -1.32}, "mean_basin_volumes_Å3": {"V": 11.3, "Ge": 18.2}}, "ground_state": {"method": "r²SCAN", "program": "our DFT code", "energy_above_hull_meV_per_atom": 0, "magnetic_order": "antiferromagnetic"}, "notes_on_the_results": {"notes": ["The remaining notes are on the crystal's structure and ground state.", "Learned potentials relaxed some other structures of this formula and put them higher, and DFT didn't calculate them, so one may still be lower."]}, "run_times": {"this_property": ["Our DFT code, r²SCAN single point with Bader charges (16 atoms, 384 k-points, spin-polarised): 58 s on 16 vCPUs (Intel Xeon)."]}}